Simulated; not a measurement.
{"material": "amorphous Ta₉₀Pb₁₀ oxide", "nominal_atomic_percent": {"O": 70.15, "Pb": 2.99, "Ta": 26.87}, "how_its_cells_were_made": "The learned potential PET-MAD-S 1.6 cooled 6 melts of about 98 atoms (starting temperature 4200 to 4500 K) at 93 to 99 K/ps, with its pressure corrected to DFT's, to 45% of their starting temperature, and then to 300 K in a few ps. VASP, in r²SCAN+rVV10 without spin, then relaxed each glass's atoms and volume at 0 K. Springs kept the hot anions from pairing. So fast a quench leaves more disorder than a real glass has, and the composition may really crystallise or unmix.", "cell": "Number 6 of 6. One cell's values scatter about the glass's.", "atoms_in_the_cell": {"O": 73, "Pb": 3, "Ta": 28}, "structure": {"method": "A learned potential's quench, last relaxed in r²SCAN+rVV10 by our DFT code.", "cubic_cell_side_angstrom": 11.395, "positions_angstrom": {"O": [[6.33, 6.8, 1.25], [1.95, 9.6, 10.21], [1.58, 7.03, 10.14], [2.04, 3.86, 5.46], [1.66, 4.72, 0.01], [7.17, 8.84, 10.69], [0.63, 8.62, 7.92], [10.06, 9.15, 9.91], [8.03, 7.97, 8.04], [8.93, 2.2, 1.43], [0.0, 5.81, 8.8], [5.2, 7.92, 6.63], [5.8, 10.44, 1.28], [4.44, 5.33, 5.82], [11.39, 0.08, 5.54], [1.22, 2.85, 1.75], [6.73, 4.83, 3.04], [6.67, 1.7, 0.6], [7.51, 4.37, 0.54], [8.54, 2.52, 10.12], [6.19, 10.09, 5.45], [1.56, 10.73, 3.47], [11.31, 8.84, 5.3], [10.45, 4.17, 10.77], [2.51, 5.32, 7.89], [11.38, 6.28, 6.39], [7.22, 7.21, 5.07], [10.22, 0.39, 10.66], [3.39, 10.99, 1.94], [1.24, 0.25, 0.3], [2.2, 7.16, 5.81], [3.63, 8.78, 4.08], [2.21, 10.11, 6.28], [8.11, 2.87, 3.59], [6.41, 1.51, 5.88], [7.18, 8.57, 2.86], [11.29, 6.62, 1.0], [9.99, 9.63, 3.08], [3.3, 2.99, 10.4], [3.93, 0.54, 5.51], [1.68, 1.58, 6.64], [10.97, 3.03, 4.02], [0.89, 5.49, 3.7], [7.27, 6.13, 10.01], [3.02, 8.09, 8.42], [3.33, 1.85, 1.29], [0.8, 3.16, 8.38], [0.14, 9.35, 0.83], [9.6, 6.39, 10.36], [6.45, 10.04, 7.88], [8.7, 9.53, 5.91], [8.44, 10.9, 1.22], [11.14, 0.84, 2.39], [1.1, 8.11, 3.04], [4.84, 6.75, 3.63], [4.37, 6.45, 10.6], [8.79, 4.45, 8.26], [2.13, 1.75, 3.86], [7.31, 11.33, 10.16], [0.75, 11.17, 8.78], [3.98, 2.88, 7.74], [4.75, 0.76, 10.68], [9.14, 0.51, 4.37], [5.6, 1.99, 2.68], [4.87, 4.24, 0.87], [9.0, 8.13, 0.92], [3.1, 8.29, 1.03], [3.06, 4.26, 2.77], [5.95, 3.85, 9.82], [4.65, 9.28, 10.28], [10.17, 7.03, 3.57], [5.72, 1.05, 8.38], [3.94, 10.77, 8.21]], "Pb": [[10.89, 1.31, 7.5], [0.5, 2.41, 10.57], [5.07, 3.14, 4.86]], "Ta": [[8.63, 4.51, 9.97], [4.82, 2.48, 9.43], [1.24, 6.83, 7.85], [0.31, 7.06, 4.74], [5.61, 10.66, 9.46], [10.07, 10.2, 4.83], [3.24, 7.99, 10.54], [5.94, 5.58, 11.27], [5.48, 0.12, 6.51], [6.61, 6.72, 3.28], [4.99, 0.75, 1.26], [8.6, 7.93, 9.82], [8.45, 1.01, 11.18], [2.63, 9.21, 2.68], [1.98, 0.34, 5.28], [7.43, 9.37, 1.19], [9.74, 1.83, 3.24], [0.16, 5.79, 10.73], [10.58, 8.09, 1.98], [4.07, 7.04, 5.44], [2.17, 9.85, 8.14], [3.02, 3.74, 0.93], [2.26, 3.57, 7.31], [1.39, 3.73, 3.67], [7.14, 3.14, 2.01], [0.15, 10.32, 10.6], [1.66, 0.84, 2.05], [7.05, 8.62, 6.41]]}}, "density": {"method": "The volume that VASP's r²SCAN+rVV10 gave after the learned potential's quench.", "known_error": "It was 4% from the measured density (root mean square) in 45 oxide glasses and dense films.", "g_per_cm3": 7.7}, "thermal_conductivity": {"method": "Calculated by the harmonic theory of Allen and Feldman, in r²SCAN+rVV10 without spin, by our plane-wave PAW DFT code. That relaxed the cell's atoms again at its volume, to 0.003 eV/Å, and found its force constants by perturbation theory, at 500 eV and Γ. They were interpolated to 4×4×4 wavevectors, with the long-ranged forces of the Born charges. A mode's diffusivity sums its couplings to the others by the heat flux, and we gave that sum's delta function a Gaussian's standard deviation of 1 meV, which is four spacings of the lower half of the modes. The modes have Bose–Einstein statistics, and the structure is frozen at every temperature. Anharmonicity, the long free paths of sound waves, any electrons' heat and a film's interfaces are left out.", "known_error": "It usually reads low, and it failed its check on films. For about 55 bulk oxide glasses at room temperature, it gave a median 0.8 of the measured value, and 0.65 to 1.1 for eight in ten. About a quarter of those were measured as diffusivities, which we multiplied by our own heat capacities. For 19 oxide and nitride films the median was 0.8 too, but that range was 0.5 to 1.6, and it predicted the changes between one laboratory's films no better than assuming none. In–Zn and In–Ga–Zn oxides read 0.45 to 0.75, and no oxide of Hf or Zr could be checked. Other temperatures are nearly unchecked, and the cold values can be much lower still, as Si₃N₄'s was at 100 K.", "at_300_k_w_per_m_k": 0.636, "along_x_y_and_z_at_300_k_w_per_m_k": [0.624, 0.705, 0.579], "by_temperature_w_per_m_k": {"100 K": 0.332, "150 K": 0.447, "200 K": 0.53, "250 K": 0.591, "300 K": 0.636, "400 K": 0.695, "500 K": 0.729, "600 K": 0.75}}, "dielectric_response": {"method": "Perturbation theory in r²SCAN+rVV10 by our DFT code, on a shifted 2×2×2 mesh, with the ions' part from the harmonic modes at Γ. One soft mode can dominate that part in a cell.", "known_error": "These weren't themselves checked against measurements. In 356 oxide cells both constants were a median 2% above those of a method in VASP, whose static constant erred by about 25% against measured oxides. That one was 1.6 to 1.8 times too high for five of nine films with much La or Zr, and only 0.4 to 0.6 of the four highest measured constants, those of Nb₂O₅, SrTa₂O₆, LaLuO₃ and a bismuth borate.", "electronic_dielectric_constant": 4.37, "static_dielectric_constant": 24.4, "mean_born_charges_e": {"O": -2.53, "Pb": 3.25, "Ta": 6.24}}, "run_times": ["r²SCAN+rVV10 relaxation, perturbation theory with a field and Allen–Feldman sums in our DFT code (104 atoms): 834 s on 16 vCPUs (AMD EPYC)."]}